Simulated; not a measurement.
{"formula": "YMn2GeN", "space_group": "Cmcm", "property": "orbital make-up of the electronic states", "method": {"name": "r²SCAN, with Löwdin's projections of the states", "program": "our DFT code", "known_error": "In our tests on 61 crystals, our DFT code and VASP agreed within 0.05 eV on a centre and 1 point on a share nine times in ten, but another choice of orbitals often changes a share by 10 to 60% of itself, and typically moves a centre by 0.1 eV, or by 0.3 for an early metal's d and 0.7 for a metal's p."}, "notes": ["Our DFT code projects the states on free atoms' orbitals, made orthogonal by Löwdin's method, and our own script averages over energy, so counts and shares are approximate.", "A shell's centre is the mean energy of the middle 80% of its filled states, over all its element's atoms, and its marks are the means around their 10% and 90% points. Its count includes its share of the bonds, so a formally empty shell has one too.", "What a shell has below the lowest energy that is counted, as in the 2s bands of N, O and F, is left out, so its count can be short.", "Energies are from the Fermi level, and states are counted down to −12 eV, or −17 for Ge 4s. A shell may have gaps between its marks, so its centre is a mean and needn't be a level. Weight in a distant band can pull a mark far out, and the centre too.", "Densities of states are of both spins, and are converged to about 5%, except beside narrow peaks and in dips. Those at the Fermi level are averaged over about 0.1 eV, so beside a steep edge they take in its tail.", "The rest of the states lies in shells that aren't named, such as most elements' outer s, or in no orbital, as between the atoms. Most metals' empty p shells aren't projected on, so their neighbours' counts and shares take in part of that weight.", "The d shell of Y is wide enough to take in part of the neighbours' states, so its weight in the filled states and at the Fermi level can be too high.", "The remaining notes are on the crystal's structure and ground state.", "r²SCAN can give a metal moments that are too large, or that the real one lacks, and can choose the wrong order."], "values": {"filled_shells": {"Y 4d": {"electrons_per_atom": 1.8, "centre_eV": -3.32, "lower_mark_eV": -7.0, "upper_mark_eV": -0.9}, "Mn 3d": {"electrons_per_atom": 5.6, "centre_eV": -3.02, "lower_mark_eV": -5.2, "upper_mark_eV": -1.0}, "Ge 4s": {"electrons_per_atom": 1.4, "centre_eV": -9.65, "lower_mark_eV": -10.6, "upper_mark_eV": -5.6}, "Ge 4p": {"electrons_per_atom": 3.4, "centre_eV": -3.51, "lower_mark_eV": -5.6, "upper_mark_eV": -1.0}, "N 2p": {"electrons_per_atom": 4.3, "centre_eV": -4.68, "lower_mark_eV": -5.9, "upper_mark_eV": -2.1}}, "states_at_the_fermi_level_per_eV_per_atom": 0.39, "mean_states_per_eV_per_atom_in_ranges_from_the_fermi_level": {"−1.5 to 0 eV": 0.42, "−0.3 to 0 eV": 0.29, "0 to 0.3 eV": 0.33, "0 to 1.5 eV": 0.61}, "shares_at_the_fermi_level_percent": {"Mn 3d": 60, "Y 4d": 14, "Ge 4p": 12, "N 2p": 4, "Ge 4s": 2, "the rest": 8}, "states_at_the_fermi_level_per_eV_per_atom_of_its_element": {"Y 4d": 0.28, "Mn 3d": 0.58, "Ge 4s": 0.029, "Ge 4p": 0.23, "N 2p": 0.074}}, "structure": {"cell": {"a": 3.611, "b": 11.327, "c": 7.35}, "sites": [["Y", "4c", 0, 0.4654, 0.25], ["Mn", "8f", 0, 0.1622, 0.0506], ["Ge", "4c", 0, 0.7379, 0.25], ["N", "4a", 0, 0, 0]], "relaxed_in": "r²SCAN", "starting_structure": "a calculated one from the Alexandria database"}, "ground_state": {"method": "r²SCAN", "program": "our DFT code", "energy_above_hull_meV_per_atom": 37, "magnetic_order": "antiferromagnetic"}, "notes_on_the_results": {"notes": ["Within 1.5 eV of the Fermi level the density of states, per eV and atom and averaged over about 0.1 eV, is highest (0.97) at +1.45 eV. Within 1.5 eV of the Fermi level it is lowest (0.23) at −0.25 eV."]}, "run_times": {"this_property": ["Our DFT code, r²SCAN single point with density of states (10 atoms, 500 k-points, 3,249-point k-mesh for the density of states, spin-polarised): 2.2 min on 16 vCPUs (AMD EPYC)."]}}